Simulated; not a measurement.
{"formula": "Cs2Cu3ZrF12", "space_group": "R-3m", "property": "electric field gradients and quadrupole couplings", "method": {"name": "r²SCAN+U (U = 3 eV on Cu)", "program": "dft", "known_error": "In our tests on 74 crystals, none a known magnet or with a U, 83 quadrupole couplings lay typically 10% from the measured ones, but small ones can be far off, and in four salts with nearly degenerate d orbitals Fe's Mössbauer splittings were mostly 1.6 to 3 times too large."}, "notes": ["The gradients are for atoms at rest. Vzz is the tensor's principal value of largest size. A coupling is the size of eQVzz/h, for the isotope's tabulated quadrupole moment Q (Stone, IAEA, INDC(NDS)-0833, 2021). A site's number counts its element's sites in the structure's order.", "The remaining notes are on the crystal's structure and ground state.", "A non-collinear magnetic order, of which none was calculated, may be lower.", "In our tests on five chlorides and bromides, the gap in r²SCAN with a U was up to 1.5 eV too narrow. We have tested no fluoride, whose gap may be several eV too narrow.", "r²SCAN+U can choose the wrong magnetic order, or give one to a crystal that really has none."], "caution": "The crystal's structure or ground state is in some doubt; see the notes after the results.", "structure": {"cell": {"a": 7.164, "c": 20.408}, "sites": [["Cs", "6c", 0, 0, 0.3964], ["Cu", "9d", 0.5, 0, 0.5], ["Zr", "3a", 0, 0, 0], ["F", "18h", 0.13, 0.87, 0.1803], ["F", "18h", 0.1351, 0.8649, 0.9452]], "relaxed_in": "r²SCAN+U (U = 3 eV on Cu)", "starting_structure": "a measured one from the Crystallography Open Database"}, "values": {"sites": {"Cs": {"Vzz_1e21_V_per_m2": -0.177, "asymmetry": 0.05, "isotope": "133Cs", "quadrupole_coupling_size_MHz": 0.015, "highest_NQR_line_MHz": 0.003}, "Cu": {"Vzz_1e21_V_per_m2": -22.4, "asymmetry": 0.1, "isotope": "63Cu", "quadrupole_coupling_size_MHz": 119, "highest_NQR_line_MHz": 59.8}, "Zr": {"Vzz_1e21_V_per_m2": 3.32, "asymmetry": 0.05, "isotope": "91Zr", "quadrupole_coupling_size_MHz": 14.1, "highest_NQR_line_MHz": 4.24}, "F1": {"Vzz_1e21_V_per_m2": 12.0, "asymmetry": 0.33}, "F2": {"Vzz_1e21_V_per_m2": 2.41, "asymmetry": 0.44}}}, "ground_state": {"method": "r²SCAN+U", "program": "dft", "energy_above_hull_meV_per_atom": 5, "magnetic_order": "ferrimagnetic", "kind_of_order_is_decided_in_this_method": false}, "notes_on_the_results": {"notes": ["Among the atoms of Cu, Vzz lies along 3 different directions.", "By Löwdin's projections, Cu's d orbitals hold 9.15 electrons, and dxy + dx²−y² − (dxz + dyz)/2 − dz² is −0.78, with z along the axis of Vzz. These counts move charge from anions to cations, so they compare only between sites with like neighbours, and to about 0.03 electron. A positive imbalance makes Vzz more positive, but uneven p orbitals, which aren't counted, often outweigh it.", "The gradients are those of the magnetic state, whose order, uneven filling of the orbitals or slight distortion can give a site a gradient or an asymmetry that the structure's symmetry forbids. Where it makes a site's atoms differ, the largest is given. Vzz runs from +11.2 to +12.0 at F1. An NQR line leaves out the hyperfine field of that order, which would split it.", "The remaining notes are on the crystal's structure and ground state.", "The crystal lies 5 meV per atom above another structure of this formula, a measured one (COD 4000810) in space group P2_1/m.", "The magnetic order is undecided, since the lowest states are too close to rank with confidence.", "The gap depends on the order: in r²SCAN+U and on the same k-points, another state, with opposed spins and no net moment, has a gap that is 0.17 eV wider.", "In its magnetic order, a distortion shifts atoms by up to 0.01 Å, which is averaged out in the structure that is given.", "The electrons with a U may settle in several states, and this is the lowest that a search found in this cell."]}, "run_times": {"this_property": ["r²SCAN+U single point with electric field gradients (18 atoms, 200 k-points, spin-polarised): 45 s on 16 vCPUs (AMD EPYC).", "r²SCAN+U single point (18 atoms, 200 k-points, spin-polarised): 58 s on 16 vCPUs (AMD EPYC).", "Together these used 27 vCPU-minutes."]}}